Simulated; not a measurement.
{"formula": "Y2Cu2Zn", "space_group": "Immm", "property": "phonon-limited electrical resistivity", "method": {"name": "An attempt at harmonic phonons and their coupling to each spin's electrons by linear response in PBEsol, without spin–orbit coupling", "program": "dft", "known_error": "It leaves out magnons and disorder of the spins, and in our tests it gave 0.24 to 0.79 times the measured resistivities of seven magnets that are ordered at 300 K, and Fe's current a polarisation of 21%, against 77% measured in a film (arXiv:2412.20531)."}, "notes": ["It's in PBEsol since we don't run r²SCAN's linear response on magnets."], "caution": "The crystal's structure or ground state is in some doubt; see the notes after the results.", "values": {"resistivity_300K_microohm_cm": null}, "structure": {"cell": {"a": 4.229, "b": 5.519, "c": 8.373}, "sites": [["Y", "4i", 0, 0, 0.2964], ["Cu", "4g", 0, 0.2719, 0], ["Zn", "2b", 0, 0.5, 0.5]], "relaxed_in": "r²SCAN", "starting_structure": "a calculated one from the Alexandria database"}, "ground_state": {"method": "r²SCAN", "program": "dft", "energy_above_hull_meV_per_atom": 23, "magnetic_order": "ferromagnetic", "kind_of_order_is_decided_in_this_method": false}, "notes_on_the_results": {"notes": ["No value is given. PBEsol loses its moments, so the response would be of another state than the ground state's. Either state may be the real one.", "The remaining notes are on the crystal's structure and ground state.", "Learned potentials relaxed some other structures of this formula and put them higher, and DFT didn't calculate them, so one may still be lower.", "The magnetic order is undecided, since the lowest states are too close to rank with confidence. DFT often gives a metal weak moments that the real one lacks, so this one's may not be real."]}, "run_times": {"this_property": ["PBEsol single point, 3 runs (5 atoms): from 12 s (96 k-points, spin-polarised) to 25 s (864 k-points, spin-polarised) on 4 vCPUs (Intel Xeon), summing to 49 s.", "PBEsol relaxation (5 atoms, 576 k-points, 5 steps): 24 s on 4 vCPUs (Intel Xeon).", "Together these used 4.9 vCPU-minutes."]}}